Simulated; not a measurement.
{"film": "amorphous Ga–Zn oxide (Ga:Zn = 1:1)", "defect": "an oxygen vacancy", "method": "Plane-wave PAW DFT in VASP 6.6.1, with the potentials In_d, Ga_d_GW, Zn, O and H, at 450 eV, in a periodic amorphous cell of about 72 metal atoms, made self-consistent at the one k-point (¼, ¼, ¼). Each run begins with a rough one in PBEsol, which in a charged cell gives a BRMIX warning, as it starts from neutral atoms. Every run is a single point at a structure that r²SCAN relaxed in our DFT code, in a cell that a learned potential had quenched. A defect's structure is a minimum from a search about one site. It needn't be the lowest there, nor its charge the stable one. The cell has one defect for about 100 O, and a uniform background cancels any charge. Its O are matched to the perfect film's by the least movement, which also names any vacant site, and a distance from the defect is from the nearest of that site and its H. r²SCAN and LAK are meta-GGAs, and HSE06 is a screened hybrid. A hyperfine coupling, as ESR or ENDOR sees it, is between the cell's one unpaired electron and a nucleus, with the atoms at rest, scalar relativity and no spin–orbit coupling. It has an isotropic (Fermi contact) part and a dipolar one, and its principal values include both. The core's polarisation is included for O, and left out for the metals. The nuclear g-factors are 5.586 for ¹H, −0.758 for ¹⁷O, 1.231 for ¹¹⁵In, 1.344 for ⁶⁹Ga and 0.350 for ⁶⁷Zn, from PySCF's table. An atom's spin is that within its own sphere, so the atoms' spins add up to less than one, and H's small sphere holds only about 37% of a neutral H atom's. The spread is the share of the atoms over which the spin lies, by the participation ratio of their spins' sizes. The pattern's standard deviation is that in field of all the ESR lines together, resolved splittings included, from the couplings of all the cell's In, Ga and H, taken as those isotopes, over all directions, at a g of 2 and in a much greater field. It isn't one line's width, and where one nucleus gives most of it, ESR may see separate lines. In, Ga and Zn count as bonded to O within 2.65, 2.35 and 2.5 Å, and to H within 2.45, 2.2 and 2.25, and H to O within 1.3.", "film's_making": "The film is modelled by 8 cubic, periodic and stoichiometric cells of 162 atoms, with no surface and no hydrogen of their own. A learned potential cooled each from a melt, at 10 K/ps from 1,900 to 700 K, at no pressure. r²SCAN relaxed the cells to zero pressure, though a cube keeps a shear stress of about 1 GPa, and aged them: it put a vacancy (neutral, and +2) or a proton at each O, or a hydride beside each metal atom, relaxed, undid that and relaxed again, and kept any form that was over 0.04 eV lower with no O–O or metal–metal bond. A wider search can still find lower ones. A sputtered or ALD film isn't made so, and its structure may differ.", "known_errors": "Such a form is almost never the stable one, and many sites have none. Of about 2,100, 99% lay over the mean of the two neighbouring charges in HSE06, and a neutral H atom by 1.7 to 3.2 eV. In eight small radicals in r²SCAN, each element's largest principal values were on average within 3% of those of PySCF with all electrons. In another, whose spin lies in a p orbital of O, r²SCAN's isotropic part there was 50% too large, and HSE06's 4%. At a Zn with spin in its d shell, the core's term that is left out can exceed the isotropic coupling. In six defects' cells in r²SCAN, four k-points moved the largest isotropic coupling by at most 3%, though in three the gap closed, so a larger cell, which wasn't tried, might not hold the electron so. LAK's and HSE06's values are at r²SCAN's structure, and would differ at their own. No second code has repeated a film.", "lab_check": "Against the largest principal values at ten nuclei, of interstitial Zn in ZnSe, H in CaF₂, muonium in MgO and the radicals ZnH, GaO and InO, HSE06's median miss was 5%, with eight within 30%, which passes our bars of 15% and three quarters. r²SCAN's was 5%, and LAK's 6%. But the only Ga and In among them, in GaO and InO, were 46 and 68% too small in HSE06, 30 and 44% in r²SCAN, and 10 and 12% in LAK. We found no measured coupling of a vacancy, or in a film.", "series": "Hyperfine couplings: oxygen vacancies in amorphous Ga–Zn oxide (Ga:Zn = 1:1)", "cell": {"name": "cell 8, site 138", "atoms_with_no_defect": "Ga36 Zn36 O90", "side_Å": 12.65, "film's_density_g/cm³": 5.17}, "charge": "+1", "metals_about_the_vacant_site_in_the_perfect_film": "Ga2Zn", "atoms_within_4_Å_of_the_defect_or_described_below,_by_their_numbers_in_this_cell,_xyz_in_Å": "the vacant site: 0.00 0.00 0.00; Ga 24: 1.79 0.33 -0.43; Zn 71: -1.14 1.40 -0.59; Ga 0: -0.69 -2.30 0.73; O 157: 0.98 -1.78 1.47; O 86: -1.41 -2.24 -1.03; O 113: -2.03 1.63 1.15; O 130: 2.38 -1.18 -1.28; O 78: -2.53 0.46 -1.54; Zn 54: 1.58 0.05 2.57; O 149: 2.82 0.33 1.10; O 87: -2.10 -1.71 1.77; O 81: 2.40 2.17 -0.70; Ga 21: -0.80 2.04 2.54; O 133: -0.11 0.53 3.31; O 114: -0.50 3.11 -1.25; Zn 39: -3.00 0.03 1.80; Zn 45: 1.98 -2.90 -0.07; Zn 44: 1.04 3.56 0.04; Ga 29: -2.51 -1.12 -2.51; O 89: 0.28 3.28 1.77; Zn 69: 4.28 -0.90 1.13; Ga 32: 3.96 2.45 0.37", "about_this_form": ["The perfect film here is a lower form of the cell, to which the search for this defect led."], "electrons": "one more than O²⁻, OH⁻, H⁻ and H₂ need", "spin's_spread": {"r²SCAN": 0.041, "LAK": 0.043, "HSE06": 0.036}, "atom_with_the_most_spin_in_its_sphere": {"r²SCAN": "Ga 24", "LAK": "Ga 24", "HSE06": "Ga 24"}, "nuclei,_which_are_any_H_and_the_atoms_with_the_most_spin_or_contact_density": [{"nucleus": "⁶⁹Ga of atom 24", "neighbours": "O at 1.83, 1.84 and 1.96 Å; nearest metal Zn at 3.02 Å", "from_the_defect_Å": 1.87, "in_the_perfect_film": "O at 1.83, 1.85, 1.86 and 1.94 Å; nearest metal Ga at 2.98 Å", "moved_from_there_Å": 0.19, "spin_in_s,_p_and_d": {"r²SCAN": "0.090 0.100 0.009", "LAK": "0.091 0.096 0.008", "HSE06": "0.094 0.104 0.011"}, "isotropic_coupling_MHz": {"r²SCAN": 1727, "LAK": 1769, "HSE06": 1778}, "principal_values_MHz": {"r²SCAN": [1660, 1664, 1858], "LAK": [1699, 1701, 1906], "HSE06": [1708, 1712, 1915]}}, {"nucleus": "¹⁷O of atom 130", "neighbours_(and_how_many_O_each_metal_has)": "Ga at 1.83 Å (3 O), Ga at 1.90 Å (4 O), Zn at 2.14 Å (5 O)", "from_the_defect_Å": 2.95, "in_the_perfect_film": "Ga at 1.83 Å (4 O), Ga at 1.89 Å (4 O), Zn at 2.07 Å (4 O)", "moved_from_there_Å": 0.32, "spin_in_s,_p_and_d": {"r²SCAN": "0.004 0.070 0.000", "LAK": "0.005 0.076 0.000", "HSE06": "0.005 0.066 0.000"}, "isotropic_coupling_MHz": {"r²SCAN": -36.6, "LAK": -39.4, "HSE06": -34.9}, "principal_values_MHz": {"r²SCAN": [-22.2, -22.7, -64.8], "LAK": [-25.0, -25.7, -67.7], "HSE06": [-21.2, -21.5, -62.0]}}, {"nucleus": "⁶⁷Zn of atom 71", "neighbours": "O at 1.93, 1.94 and 1.97 Å; nearest metal Ga at 3.09 Å", "from_the_defect_Å": 1.9, "in_the_perfect_film": "O at 1.95, 1.97, 1.99 and 1.99 Å; nearest metal Ga at 3.08 Å", "moved_from_there_Å": 0.13, "spin_in_s,_p_and_d": {"r²SCAN": "0.023 0.034 0.011", "LAK": "0.021 0.034 0.013", "HSE06": "0.025 0.035 0.009"}, "isotropic_coupling_MHz": {"r²SCAN": 104, "LAK": 91, "HSE06": 105}, "principal_values_MHz": {"r²SCAN": [95, 98, 118], "LAK": [82, 85, 107], "HSE06": [97, 99, 119]}}, {"nucleus": "¹⁷O of atom 81", "neighbours_(and_how_many_O_each_metal_has)": "Ga at 1.92 Å (4 O), Ga at 1.96 Å (3 O), Zn at 1.97 Å (4 O), Zn at 2.07 Å (4 O)", "from_the_defect_Å": 3.31, "in_the_perfect_film": "Ga at 1.94 Å (4 O), Zn at 1.95 Å (4 O), Ga at 1.99 Å (5 O), Zn at 2.04 Å (4 O)", "moved_from_there_Å": 0.21, "spin_in_s,_p_and_d": {"r²SCAN": "0.006 0.052 0.000", "LAK": "0.006 0.055 0.000", "HSE06": "0.007 0.050 0.000"}, "isotropic_coupling_MHz": {"r²SCAN": -55.4, "LAK": -57.2, "HSE06": -57.5}, "principal_values_MHz": {"r²SCAN": [-44.7, -44.9, -76.6], "LAK": [-46.8, -46.9, -77.8], "HSE06": [-46.8, -47.2, -78.4]}}, {"nucleus": "⁶⁹Ga of atom 32", "neighbours": "O at 1.84, 1.85, 1.89 and 1.92 Å; nearest metal Ga at 3.14 Å", "from_the_defect_Å": 4.67, "in_the_perfect_film": "O at 1.86, 1.88, 1.98, 1.99 and 2.05 Å; nearest metal Ga at 2.98 Å", "moved_from_there_Å": 0.24, "spin_in_s,_p_and_d": {"r²SCAN": "0.001 0.002 0.001", "LAK": "0.001 0.002 0.001", "HSE06": "0.001 0.002 0.001"}, "isotropic_coupling_MHz": {"r²SCAN": 23.0, "LAK": 20.2, "HSE06": 22.8}, "principal_values_MHz": {"r²SCAN": [21.0, 21.1, 26.9], "LAK": [18.2, 18.2, 24.2], "HSE06": [20.9, 20.9, 26.6]}}, {"nucleus": "⁶⁷Zn of atom 69", "neighbours": "O at 1.91, 1.91 and 2.00 Å; nearest metal Zn at 2.80 Å", "from_the_defect_Å": 4.52, "in_the_perfect_film": "O at 1.93, 2.01, 2.04 and 2.06 Å; nearest metal Zn at 2.84 Å", "moved_from_there_Å": 0.66, "spin_in_s,_p_and_d": {"r²SCAN": "0.001 0.001 0.001", "LAK": "0.001 0.001 0.001", "HSE06": "0.002 0.001 0.001"}, "isotropic_coupling_MHz": {"r²SCAN": 6.6, "LAK": 6.1, "HSE06": 6.5}, "principal_values_MHz": {"r²SCAN": [6.0, 6.5, 7.3], "LAK": [5.6, 6.0, 6.8], "HSE06": [6.1, 6.3, 7.2]}}], "ESR_pattern's_standard_deviation_mT": {"whole": {"r²SCAN": 69.1, "LAK": 70.8, "HSE06": 71.1}, "without_the_nucleus_that_adds_most": {"r²SCAN": 1.1, "LAK": 1.1, "HSE06": 1.1}}, "run_times": ["r²SCAN single point with spin, and hyperfine couplings, in VASP (161 atoms): 1,106 s on 16 vCPUs (Intel Xeon).", "LAK single point with spin, and hyperfine couplings, in VASP (161 atoms): 1,315 s on 16 vCPUs (AMD EPYC).", "HSE06 single point with spin, and hyperfine couplings, in VASP (161 atoms): 2,202 s on 32 vCPUs (AMD EPYC)."]}